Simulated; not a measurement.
{"formula": "K2CeMnO4", "space_group": "P2/m", "property": "effective masses", "method": {"name": "r²SCAN+U without spin–orbit coupling or phonons, as the bare bands' conductivity masses, averaged over each edge's carriers at 300 K", "program": "The DFT code and BoltzTraP2 26.3.1"}, "notes": ["A carrier's mass is the harmonic mean over directions.", "The distance to the next band is the least at one k-point, among the states within 0.1 eV of the edge.", "The moments are held in their order, which a real crystal may have lost at 300 K. Another order, even of nearly the same energy, can halve or double a heavy mass.", "Values are capped at 50 mₑ. A heavier mass is only rough, and the interpolation's noise can make it far too light.", "These masses can depend strongly on the U, and with the same U two codes differed by a quarter in one of our tests. Real carriers in such a crystal may hop as small polarons, which are left out.", "The remaining notes are on the crystal's structure and ground state.", "In our tests on oxides of divalent Mn or Ni, the gap in r²SCAN with a U was mostly too narrow, by up to 1.8 eV.", "r²SCAN+U can choose the wrong magnetic order, or give one to a crystal that really has none."], "caution": "Some of these results are doubtful; see the notes after them.", "values": {"electron_mass_mₑ": 27, "electron_masses_by_direction_mₑ": {"along b": 9.5, "at 8° from the normal to the bc plane": "over 50", "at 8° from c": "over 50"}, "electron_density_of_states_mass_mₑ": 20, "effective_density_of_conduction_states_at_300_K_per_cm3": 2.3e+21, "distance_to_the_next_conduction_band_of_its_spin_eV": 0.0, "hole_mass_mₑ": 6.1, "hole_masses_by_direction_mₑ": {"at 3° from [10−1]": 3.4, "along b": 7.4, "at 10° from [101]": 17}, "hole_density_of_states_mass_mₑ": 9.9, "effective_density_of_valence_states_at_300_K_per_cm3": 7.8e+20, "distance_to_the_next_valence_band_of_its_spin_eV": 0.0}, "structure": {"cell": {"a": 5.725, "b": 3.518, "c": 6.457, "beta": 107.45}, "sites": [["K", "1a", 0, 0, 0], ["K", "1e", 0.5, 0.5, 0], ["Ce", "1f", 0, 0.5, 0.5], ["Mn", "1g", 0.5, 0, 0.5], ["O", "2m", 0.2295, 0, 0.6899], ["O", "2n", 0.2634, 0.5, 0.3134]], "relaxed_in": "r²SCAN+U (U = 1 eV on Ce and 1.7 eV on Mn)", "starting_structure": "a calculated one from the Alexandria database"}, "ground_state": {"method": "r²SCAN+U", "program": "dft", "energy_above_hull_meV_per_atom": 50, "magnetic_order": "antiferromagnetic"}, "notes_on_the_results": {"notes": ["Electrons: 9.50 mₑ along b, 230 at 8° from the normal to the bc plane and 290 at 8° from c, with a harmonic mean of 26.5. Their density-of-states mass, with all bands and valleys, is 20.3 mₑ. At the edge's own wavevector, the next band of its spin lies 0.03 eV higher. Among the states within 0.1 eV of the edge, that vertical distance falls to zero.", "The gap of these bands, 1.56 eV, is well under HSE06's, 2.93, so their edges may be other states than the real ones, or have other shapes.", "The conduction band may be cerium's 4f, which r²SCAN misplaces.", "The magnetic cell is twice as large as the crystal's primitive cell. That folds the bands, so the next band can be the same one, brought from another wavevector."], "on_the_method": {"known_error": "We have no test on magnets or on bands as narrow as its electrons' and holes', whose masses depend strongly on the functional and the U, and whose real carriers often hop as small polarons."}}, "run_times": {"this_property": ["r²SCAN+U single point with band energies, 6 runs (16 atoms, 144 k-points, spin-polarised): from 18 s (bands at 1 k-point) to 71 s (bands at 320 k-points) on 16 vCPUs, summing to 3.8 min.", "BoltzTraP2, band interpolation and Boltzmann transport (16 atoms, 20 bands, 517 irreducible k-points): 11 s on 4 vCPUs (Intel Xeon).", "Together these used 61 vCPU-minutes."]}}